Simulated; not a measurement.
{"formula": "Rb2SOF4", "space_group": "Cmcm", "property": "band gap under pressure", "method": {"name": "r²SCAN, from cells of slightly less and more volume with the shape and atoms relaxed, at 0 K", "program": "dft", "known_error": "In our tests of r²SCAN on nine mostly stiff crystals without moments, the gap's dE/d ln V was on average 1.0 eV from the measured one and its dE/dP 7 meV per GPa, though a soft crystal's error per GPa can be many times that."}, "notes": ["The remaining notes are on the crystal's structure and ground state.", "The gap of a halide in r²SCAN is typically 25 to 35% too narrow, by our tests."], "caution": "Some of these results are doubtful; see the notes after them.", "structure": {"cell": {"a": 6.056, "b": 13.695, "c": 6.732}, "sites": [["Rb", "4c", 0, 0.0405, 0.25], ["Rb", "4c", 0, 0.7359, 0.25], ["S", "4c", 0, 0.376, 0.25], ["O", "4c", 0, 0.2706, 0.25], ["F", "16h", 0.2275, 0.3854, 0.051]], "relaxed_in": "r²SCAN", "starting_structure": "a calculated one, made by putting other elements into a structure from the Materials Project or the Crystallography Open Database and relaxing it with the learned potential PET-OMat"}, "values": {"gap_slope_with_pressure_meV_per_GPa": 35.0, "gap_slope_with_log_volume_eV": -0.9, "least_direct_gap_slope_with_log_volume_eV": -0.83, "hydrostatic_bulk_modulus_GPa": 25.7}, "ground_state": {"method": "r²SCAN", "program": "dft", "energy_above_hull_meV_per_atom": 10, "band_gap_eV": 5.32, "magnetic_order": "none"}, "notes_on_the_results": {"notes": ["With 2% less and more volume (steps of 0.02 in ln V), and the shape and atoms relaxed, the pressure changes by +0.54 and −0.48 GPa, which is a bulk modulus of 25.7 GPa. Each 1% of volume changes a by 0.14%, b by 0.70% and c by 0.16%.", "The r²SCAN gap changes by +19 meV when squeezed and by −17 meV when stretched, so dE/d ln V is −0.90 eV and dE/dP is 35.0 meV per GPa.", "The least direct gap changes by +18 meV when squeezed and by −15 meV when stretched, so its dE/d ln V is −0.83 eV and its dE/dP is 32.2 meV per GPa.", "In this method a strain lowers the structure's energy, so it is mechanically unstable, and these results are for it with its symmetry kept.", "A slope of under 1 eV in the volume is within the method's error, so even its sign is unsure."]}, "run_times": {"this_property": ["r²SCAN relaxation in a fixed cell, 6 runs (16 atoms, 144 k-points): from 8 s to 17 s (both of those: 4 steps) on 16 vCPUs, summing to 78 s.", "r²SCAN single point with band energies, 3 runs (16 atoms, 36 k-points, bands at 39 k-points): 14 to 40 s each on 4 vCPUs (Intel Xeon), summing to 90 s.", "Together these used 27 vCPU-minutes."]}}